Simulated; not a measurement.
{"formula": "V4InGeN2", "space_group": "P-6m2", "property": "magnetic moments under pressure", "method": {"name": "r²SCAN, from cells of slightly less and more volume with the shape and atoms relaxed, at 0 K", "program": "dft", "known_error": "In our tests of r²SCAN on three strongly magnetic metals, the net moment's fall with pressure was within 12% of the measured one in two of them, but three times too small in YFe₂, and in 29 crystals whose d ln m/d ln V was 1 or more, another meta-GGA found no magnetic order in half, and typically differed by a factor of two in the rest."}, "notes": ["The remaining notes are on the crystal's structure and ground state.", "r²SCAN can give a metal moments that are too large, or that the real one lacks, and can choose the wrong order."], "caution": "Some of these results are doubtful; see the notes after them.", "structure": {"cell": {"a": 3.036, "c": 12.754}, "sites": [["V", "2g", 0, 0, 0.3432], ["V", "2h", "1/3", "2/3", 0.1838], ["In", "1a", 0, 0, 0], ["Ge", "1d", "1/3", "2/3", 0.5], ["N", "2i", "2/3", "1/3", 0.2621]], "relaxed_in": "r²SCAN", "starting_structure": "a calculated one from the Open Quantum Materials Database"}, "values": {"log_moment_slope_with_log_volume": 3.21, "hydrostatic_bulk_modulus_GPa": 142}, "ground_state": {"method": "r²SCAN", "program": "dft", "energy_above_hull_meV_per_atom": 82, "magnetic_order": "ferrimagnetic"}, "notes_on_the_results": {"notes": ["With 2% less and more volume (steps of 0.02 in ln V), and the shape and atoms relaxed, in the same magnetic order, the pressure changes by +2.94 and −2.73 GPa, which is a bulk modulus of 142 GPa. Each 1% of volume changes a by 0.33% and c by 0.34%.", "The integral of the spin density's size, which is 0.74 μB per atom, changes by −6.87% when squeezed and by +5.96% when stretched, so d ln m/d ln V is 3.21. The net moment changes by −0.006 and +0.025 μB per formula unit.", "Its elastic constants give a hydrostatic bulk modulus of 134 GPa instead, so the modulus and any slopes are rough."]}, "run_times": {"this_property": ["r²SCAN relaxation in a fixed cell, 5 runs (8 atoms, 1,024 k-points, spin-polarised): from 21 s (3 steps) to 43 s (4 steps) on 16 vCPUs (Intel Xeon), summing to 2.9 min."]}}